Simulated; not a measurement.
{"step": "cyclo[C(CH3)(SiI)CHCHCHCH]* → cyclo[C(CH3)(Si)CHCHCHCH]* + I*", "face": "ZrSi₂(021)", "about": "Part of a network of reactions for the thermal atomic layer deposition of ZrSi2 on itself. The slab was cut from the crystal at rev-vdW-DF2's lattice (a = 3.698, b = 14.789, c = 3.674 Å), and is 8.9 Å thick, with its lowest 56% of atoms held and Si outermost. In rev-vdW-DF2 it had the lowest surface energy, by only 2.8%, of 36 endings of 9 low-index faces that aren't polar, each in its smallest cell, at chemical potentials midway between those of the film's equilibria with its two neighbouring solids. In rev-vdW-DF2's tests of this slab with Cl, CO and an adatom, a finer k-mesh than the energies' moved an energy of adsorption by up to 0.02 eV (1.3%), a wider cell (where the site was the same) by 0.03 eV (2.3%), and more held layers by 0.10 eV (7.1%), where the percentages are of those energies' mean size. By rev-vdW-DF2's static energies this ending would take up more Si even at the film's Si-poor limit, so a lone fragment here binds to a face that would probably be partly covered.", "method": "Plane-wave PAW DFT in our DFT code. rev-vdW-DF2 made the structures and vibrations, from starts that learned potentials proposed, and r²SCAN+rVV10, optB88-vdW and RPBE are single points on those structures. optB88-vdW is close kin to rev-vdW-DF2, so their agreement shows little, and RPBE has no dispersion, so it binds large fragments too weakly. A star marks what is adsorbed. Each fragment is alone in its cell on a clean face, where a film that grows is crowded and rough. Energies are electronic, with no zero-point energy unless they say so. The slab is Zr18Si36, with its lowest 30 atoms held, in a cell of 0.92 nm² by 27.5 Å, with a dipole correction. Its k-mesh is 2×2 shifted for structures and 3×3 for energies, which are extrapolated from a Gaussian smearing of 0.2 eV. Each energy had a search for lower electronic states. rev-vdW-DF2's also tested for a magnet, and the other methods have spin only where it found one. Wavenumbers are with the slab held still, so by the reduced mass the stretch of a bond to one of its atoms is too low, by up to about half where that atom is much the lighter. Reactants and products are each at their lowest found, and apart, from runs that aren't among those timed here. Atoms count as bonded within 1.22 times the sum of their covalent radii plus 0.1 Å, and hollows of different stacking aren't told apart.", "search": "The learned potential PET-MAD began 18 scans and 40 guesses with the bonds half made, and refined the lowest, which it also tried at 24 other places. Another learned potential climbed from 32 copies of the lowest tops. DFT tried 3 of the lowest paths, and a lower one may exist. Moves between sites and conformers are taken to be faster than the step. One calculator jumped between all these structures, which is the likely cause of any warning on its trajectory's energy.", "known_errors": ["Against 15 barriers of small molecules on Ru, Rh, Ir and NiAl, derived from measurements (three are those of functionals that match molecular beams, one of them RPBE), the mean absolute error was 0.41 eV (46% of the mean size) in rev-vdW-DF2, 0.50 (55%) in r²SCAN+rVV10, 0.35 (39%) in optB88-vdW and 0.16 (18%) in RPBE. On average rev-vdW-DF2 put the 7 from the gas 0.56 eV (77%) too low, the 5 splittings on the surface 0.29 eV (31%) too low and the 3 recombinations 0.28 eV (22%) too high. In rev-vdW-DF2, 29 differences between them of over 0.2 eV (0.87 on average) were 58% off, and 86% had the right sign. So rev-vdW-DF2 missed our pass mark (0.2 eV and 25%, with differences under 50% off and 85% right in sign). RPBE met it. Trends between faces are barely tested. No measured case had a halogen, a precursor or a large ligand, or was on Mo or a silicide.", "A random 162 steps were searched again on PET-MAD alone, about three times as hard and from another seed. In rev-vdW-DF2 its top was over 0.1 eV lower (about 14% of a typical barrier) in 24, and that much higher in 11. Only 10 of the lower ones were converged saddles that lead to the products, and those were at most 0.5 eV lower.", "As a test of the program alone, VASP made r²SCAN+rVV10 single points on the same structures for 1099 steps of smaller fragments without spin. Its barriers differed from our DFT code's by a mean 0.004 eV (0.6% of their mean size), and by at most 0.03."], "outcome": "The top is a saddle that was converged on DFT's forces, with a negative curvature along its mode. DFT relaxations from its two sides gave the structures before and after it. Those could stop at 0.05 eV/Å, so either may be a shelf and no true minimum.", "top_above_the_reactants_eV": {"rev-vdW-DF2": 0.22, "r²SCAN+rVV10": 0.35, "optB88-vdW": 0.16, "RPBE": -0.04, "range": "0.39 eV, 203% of their mean size (0.19 eV without RPBE)"}, "reaction_energy_eV": {"rev-vdW-DF2": -1.01, "r²SCAN+rVV10": -1.03, "optB88-vdW": -0.99, "RPBE": -1.28, "range": "0.29 eV, 27% of their mean size (0.04 eV without RPBE)", "signs": "agree"}, "rates": {"about": "By transition-state theory, at kT/h over the highest in free energy of the top and the two sides, with no tunnelling, diffusion or count of equivalent paths. Where two fragments meet, a constant is per site, and is to be multiplied by both coverages. The adsorbate's atoms vibrate harmonically on a rigid slab, with imaginary modes and those under 50 cm⁻¹ raised to that, which understates the entropy of what is loosely bound.", "°C": [200, 300, 400], "forward": {"rev-vdW-DF2_zero_point_change_to_the_top_eV": 0.0, "rev-vdW-DF2_prefactor_over_the_top_at_300_°C_per_s": "1.5e+14", "log10_rate_constant_per_s": {"rev-vdW-DF2": [11.8, 12.3, 12.6], "r²SCAN+rVV10": [10.4, 11.1, 11.6], "optB88-vdW": [12.4, 12.8, 13.1], "RPBE": [13.0, 13.1, 13.1], "range": [2.6, 2.0, 1.5], "range_without_RPBE": [2.0, 1.7, 1.5]}}, "backward": {"rev-vdW-DF2_zero_point_change_to_the_top_eV": 0.0, "rev-vdW-DF2_prefactor_over_the_top_at_300_°C_per_s": "3.0e+12", "log10_rate_constant_per_s": {"rev-vdW-DF2": [-0.6, 1.7, 3.3], "r²SCAN+rVV10": [-2.2, 0.4, 2.2], "optB88-vdW": [0.2, 2.4, 3.9], "RPBE": [-2.2, 0.2, 1.8], "range": [2.4, 2.2, 2.1], "range_without_RPBE": [2.4, 2.0, 1.7]}}}, "in_rev-vdW-DF2": {"apart": {"cyclo[C(CH3)(SiI)CHCHCHCH]*": "Si to 2 Si and 1 Zr; C to 1 Si (×2)", "cyclo[C(CH3)(Si)CHCHCHCH]*": "Si to 3 Si and 2 Zr", "I*": "I to 1 Si and 1 Zr"}, "along_the_path": {"before": {"eV_against_the_top_on_the_structures_mesh": -0.02, "parting_Si6–I7_Å": 2.71, "bonded": "Si to 2 Si and 1 Zr; I to 1 Zr"}, "top": {"eV_against_the_top_on_the_structures_mesh": 0.0, "parting_Si6–I7_Å": 2.93, "bonded": "Si to 2 Si and 2 Zr; I to 1 Si and 1 Zr"}, "after": {"eV_against_the_top_on_the_structures_mesh": -0.92, "parting_Si6–I7_Å": 4.64, "bonded": "Si to 2 Si and 2 Zr; I to 1 Si and 1 Zr"}}, "at_the_top": {"bonds_to_the_slab_Å": {"Si6–Si(s)": [2.32, 2.38], "Si6–Zr(s)": [2.82, 3.32], "I7–Si(s)": [2.96], "I7–Zr(s)": [3.17]}, "own_bonds_Å": {"C1–C5": 1.52, "C5–Si6": 1.98, "Si6–I7": 2.93, "C5–C8": 1.48, "C8–C10": 1.37, "C10–C12": 1.45, "C5–C14": 1.49, "C12–C14": 1.37}, "bader_charge_e": -0.4, "bader_charges_e": {"C1": 0.04, "C5": -0.52, "Si6": 0.5, "I7": -0.39, "C8": -0.07, "C10": -0.04, "C12": -0.03, "C14": -0.08}, "work_function_eV": {"clean": 4.95, "with_it": 4.28}, "d_band_centre_of_the_bonded_atoms_when_clean_eV": 1.29, "largest_move_of_a_slab_atom_Å": 0.15, "wavenumbers_cm-1": "27i 38 45 48 69 77 92 112 156 193 226 235 315 316 420 564 576 698 730 754 803 853 901 909 945 1007 1028 1058 1069 1180 1186 1273 1353 1376 1424 1434 1440 1522 2935 2997 3021 3102 3112 3122 3132", "structure_Å": "C1 0.00 0.00 3.57; H2 -0.44 0.84 3.01; H3 -0.73 -0.82 3.61; H4 0.19 0.34 4.60; C5 1.31 -0.44 2.93; Si6 1.07 -1.07 1.07; I7 -0.89 -3.12 1.79; C8 2.35 0.60 2.76; H9 2.14 1.61 2.41; C10 3.57 0.08 3.11; H11 4.52 0.62 3.09; C12 3.40 -1.29 3.54; H13 4.20 -1.95 3.85; C14 2.07 -1.61 3.48; H15 1.62 -2.56 3.73; Zr(s) 0.07 -3.25 -1.23; Zr(s) 2.19 -0.12 -1.34; Si(s) -0.57 -0.44 -0.46; Si(s) 2.63 -2.62 0.12; Si(s) -2.72 -3.72 -0.45"}}, "notes": ["In RPBE the top lies below the reactants or the products, so the barrier is only the rise to the higher of those."], "run_times": ["a search for a fragment's poses with the learned potential PET-MAD (69 atoms): 708 s on 16 vCPUs (Intel Xeon).", "a search for a step's saddles with the learned potential PET-MAD (69 atoms): 457 s on 16 vCPUs (Intel Xeon).", "rev-vdW-DF2 search for a saddle and its ends in our DFT code, with the learned potential PET-MAD choosing the steps (69 atoms): 474 s on 16 vCPUs (AMD EPYC).", "rev-vdW-DF2 relaxation of a slab in our DFT code (54 atoms): 18 s on 16 vCPUs (AMD EPYC).", "rev-vdW-DF2 single point on a slab in our DFT code, with a search for lower electronic states, 3 runs (54 to 69 atoms): 10 to 330 s each on 16 vCPUs (AMD EPYC, Intel Xeon).", "r²SCAN+rVV10 single point on a slab in our DFT code, with a search for lower electronic states, 2 runs (54 to 69 atoms): 92 to 227 s each on 16 vCPUs (AMD EPYC, Intel Xeon).", "optB88-vdW single point on a slab in our DFT code, with a search for lower electronic states, 2 runs (54 to 69 atoms): 30 to 75 s each on 16 vCPUs (AMD EPYC, Intel Xeon).", "RPBE single point on a slab in our DFT code, with a search for lower electronic states, 2 runs (54 to 69 atoms): 19 to 42 s each on 16 vCPUs (AMD EPYC, Intel Xeon).", "searches for saddles and their ends with a learned potential, and not DFT (69 atoms): 29 s on one shared H100.", "rev-vdW-DF2 force constants of an adsorbate by finite differences in our DFT code, 3 runs (69 atoms): 406 to 745 s each on 16 vCPUs (AMD EPYC, Intel Xeon)."]}